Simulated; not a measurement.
{"formula": "La6PtSn2", "space_group": "P-62m", "property": "magnetic ground state among collinear orders", "method": {"name": "r²SCAN", "program": "dft", "known_error": "On metals with no moment on V to Ni or in an f shell in our tests, it told rightly whether a magnet has a net moment or is an antiferromagnet in 4 of 7, gave moments to 7 of 18 that have no magnetic order, and made weak magnets' moments several times too large. Its competing phases and elements may have used any of our builds. Put on one zero, their energies agreed within 0.13 meV per atom in nine of ten, but about one magnetic run in fifty ended in another state."}, "notes": ["The moments are spins alone, and a site's is that within a sphere whose radius is about 0.4 of its atom's shortest bond.", "A label such as La1 counts that element's sites, in the structure's order.", "The values with spin–orbit coupling rest on a further run, with no atom moved and the spins started along c. All the others leave it out.", "r²SCAN can give a metal moments that are too large, or that the real one lacks, and can choose the wrong order."], "caution": "Some of these results are doubtful; see the notes after them.", "structure": {"cell": {"a": 8.725, "c": 4.403}, "sites": [["La", "3f", 0.4105, 0, 0], ["La", "3g", 0.7588, 0, 0.5], ["Pt", "1a", 0, 0, 0], ["Sn", "2d", "1/3", "2/3", 0.5]], "relaxed_in": "r²SCAN", "starting_structure": "a calculated one from the Alexandria database"}, "values": {"magnetic_order": "antiferromagnetic", "kind_of_order_is_decided_in_this_method": false, "net_moment_μB_per_formula_unit": 0.0, "site_moments_μB": {"La1": [0.3, -0.3, 0.18, -0.18], "La2": [0.19, -0.19, 0.05, -0.05, 0.02, -0.02], "Sn": [0.03, -0.03]}, "with_spin_orbit": {"sizes_of_spin_moments_μB": {"La": {"from": 0.02, "to": 0.31}}}, "without_it_on_the_same_k_points": {"sizes_of_spin_moments_μB": {"La": {"from": 0.02, "to": 0.31}}}, "list_of_orders": [{"order": "the ground state's order (spins opposed in none of the La1–La1 pairs at 4.43 Å and 1/3 at 4.55 Å)", "energy_meV_per_magnetic_atom": -0.2}, {"order": "parallel spins (0.3 μB on only half of the La)", "energy_meV_per_magnetic_atom": 0}, {"order": "parallel spins (0.3 μB on only 1/3 of the La)", "energy_meV_per_magnetic_atom": 0.9}, {"order": "spins opposed in none of the La1–La1 pairs at 4.43 Å and 2/3 at 4.55 Å", "energy_meV_per_magnetic_atom": 18.9}]}, "ground_state": {"method": "r²SCAN", "program": "dft", "energy_above_hull_meV_per_atom": 32}, "notes_on_the_results": {"notes": ["By their coarse meshes of k-points, the list's energies can be several meV off.", "The magnetic order is undecided, since the lowest states are too close to rank with confidence. One of them has a net moment of 1.3 μB per formula unit, and the values are for another. Spins are parallel out to 4.40 Å, and opposed in 1/3 of the La1–La1 pairs at 4.57 Å and in all of the La1–La2 pairs at 6.10 Å.", "This is the lowest state found from eight collinear starts. The list's distances and energies, per magnetic atom, are from rougher runs with fewer k-points, on the structure relaxed from parallel spins. With the two compared states relaxed and with the full k-points, this state lies 1.9 meV per magnetic atom below parallel spins. The list leaves out further states, from +25 up. The atoms that count as magnetic here are 2/3 of the La.", "In its magnetic order, a distortion shifts atoms by up to 0.02 Å, which is averaged out in the structure that is given."]}}